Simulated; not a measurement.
{"formula": "Sc2MgNi2", "space_group": "P4/mbm", "property": "orbital make-up of the electronic states", "method": {"name": "r²SCAN, with Löwdin's projections of the states", "program": "our DFT code", "known_error": "In our tests on 61 crystals, our DFT code and VASP agreed within 0.05 eV on a centre and 1 point on a share nine times in ten, but another choice of orbitals often changes a share by 10 to 60% of itself, and typically moves a centre by 0.1 eV, or by 0.3 for an early metal's d and 0.7 for a metal's p."}, "notes": ["Our DFT code projects the states on free atoms' orbitals, made orthogonal by Löwdin's method, and our own script averages over energy, so counts and shares are approximate.", "A shell's centre is the mean energy of the middle 80% of its filled states, over all its element's atoms, and its marks are the means around their 10% and 90% points. Its count includes its share of the bonds, so a formally empty shell has one too.", "Energies are from the Fermi level, and states are counted down to −12 eV, or −17 for Sc 3d. A shell may have gaps between its marks, so its centre is a mean and needn't be a level. Weight in a distant band can pull a mark far out, and the centre too.", "Densities of states are of both spins, and are converged to about 5%, except beside narrow peaks and in dips. Those at the Fermi level are averaged over about 0.1 eV, so beside a steep edge they take in its tail.", "The rest of the states lies in shells that aren't named, such as most elements' outer s, or in no orbital, as between the atoms. Most metals' empty p shells aren't projected on, so their neighbours' counts and shares take in part of that weight.", "The d shell of Sc is wide enough to take in part of the neighbours' states, so its weight in the filled states and at the Fermi level can be too high."], "structure": {"cell": {"a": 7.179, "c": 3.312}, "sites": [["Sc", "4g", 0.1616, 0.6616, 0], ["Mg", "2b", 0, 0, 0.5], ["Ni", "4h", 0.3709, 0.8709, 0.5]], "relaxed_in": "r²SCAN", "starting_structure": "a calculated one from the Open Quantum Materials Database"}, "values": {"filled_shells": {"Sc 3d": {"electrons_per_atom": 2.0, "centre_eV": -1.94, "lower_mark_eV": -3.5, "upper_mark_eV": -0.2}, "Ni 3d": {"electrons_per_atom": 8.9, "centre_eV": -1.95, "lower_mark_eV": -2.8, "upper_mark_eV": -1.1}}, "states_at_the_fermi_level_per_eV_per_atom": 0.85, "mean_states_per_eV_per_atom_in_ranges_from_the_fermi_level": {"−1.5 to 0 eV": 0.89, "−0.3 to 0 eV": 0.73, "0 to 0.3 eV": 0.88, "0 to 1.5 eV": 0.7}, "shares_at_the_fermi_level_percent": {"Sc 3d": 52, "Ni 3d": 17, "the rest": 31}, "states_at_the_fermi_level_per_eV_per_atom_of_its_element": {"Sc 3d": 1.1, "Ni 3d": 0.37}}, "ground_state": {"method": "r²SCAN", "program": "our DFT code", "energy_above_hull_meV_per_atom": 21, "magnetic_order": "none"}, "notes_on_the_results": {"notes": ["Within 1.5 eV of the Fermi level the density of states, per eV and atom and averaged over about 0.1 eV, is highest (3.16) at the lower end of that range. Within 1.5 eV of the Fermi level it is lowest (0.46) at +0.90 eV."]}, "run_times": {"this_property": ["Our DFT code, r²SCAN single point with density of states (10 atoms, 275 k-points, 1,620-point k-mesh for the density of states): 17 s on 16 vCPUs (AMD EPYC)."]}}